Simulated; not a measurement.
{"formula": "InAlN2", "space_group": "Pna2_1", "property": "point defect", "of": {"defect": "N on In's site"}, "method": {"name": "DD-RSH-CAM supercell at one k-point, with the atoms held where r²SCAN left them after a search in PBEsol, and corrected for its size", "program": "VASP 6.6.1, with our DFT code for the band gap and the permittivities, and pydefect 0.10.1 for the correction", "known_error": "This sort of defect wasn't checked systematically, but donors' levels deeper than 0.1 eV were 0.4 eV from measured ones on average, and anion vacancies' 0.2 eV."}, "notes": ["Charges from +2 to −4 were calculated, in a supercell of 64 atoms whose images lie 10.3 Å apart. There, at one mean-value k-point, away from Γ, VASP relaxed 26 defect structures with PBEsol, and then, with r²SCAN, the best at each charge that the defect held. A relaxation stops, often at its first step in the second functional, once it is predicted to gain under 4 meV more in the first or 8 meV in the second, and that gain is counted. One that runs out of steps may have up to 50 meV left. The size correction (after Kumagai and Oba) uses a static permittivity of 9.7 to 11.2 by axis.", "Each charge's spin was chosen in PBEsol, at a k-point that splits degenerate levels, so a higher one may be the true one. Only the nearest neighbours are listed, so longer bonds may be left out.", "The remaining notes are on the crystal's structure and ground state.", "The gap in r²SCAN is typically 20 to 30% too narrow, by our tests."], "caution": "Some of these results are doubtful; see the notes after them.", "structure": {"cell": {"a": 5.714, "b": 6.646, "c": 5.359}, "sites": [["In", "4a", 0.0908, 0.1235, 0], ["Al", "4a", 0.0761, 0.6256, 0.0028], ["N", "4a", 0.0596, 0.6032, 0.3545], ["N", "4a", 0.1042, 0.147, 0.4061]], "relaxed_in": "r²SCAN", "starting_structure": "a calculated one from the Materials Project"}, "values": {"host_band_gap_eV": 3.18, "stable_charges": null, "transition_levels": [{"charges": "+2/0", "above_valence_band_eV": 1.48, "below_conduction_band_eV": 1.71}, {"charges": "0/-1", "above_valence_band_eV": 2.85, "below_conduction_band_eV": 0.33}, {"charges": "-1/-2", "above_valence_band_eV": 3.1, "below_conduction_band_eV": 0.08}]}, "ground_state": {"method": "r²SCAN", "program": "our DFT code", "energy_above_hull_meV_per_atom": 14, "magnetic_order": "none"}, "notes_on_the_results": {"notes": ["VASP then ran DD-RSH-CAM on five of the defect's structures and on the perfect cell, with the atoms held. Those are the states that were stable in r²SCAN or might become so, and the hybrid hasn't tested any other charge. The valence-band top is the perfect cell's highest level, moved by r²SCAN's step from its k-point to the true top, and the gap of 3.2 eV is DD-RSH-CAM's by our DFT code. DD-RSH-CAM's share of exact exchange falls from 100% at short range to 18% at long range, which is the inverse of the crystal's electronic permittivity, and is half way between at 0.4 Å.", "The study in r²SCAN has these doubts. A separate search, for the crystal's doping limits, found this defect lower, with a formation energy at the valence-band top of 3.66 eV at a charge of +3. So which charges are stable isn't settled, nor is any level or energy that this undercuts. The hybrid ran only on its structures, so a level beside a charge of +3 isn't settled here either.", "As the Fermi level rises through the gap, the defect's charge seems to go from +2 to 0, then −1, then −2. (+2/0) lies 1.48 eV above the valence-band top and 1.71 eV below the conduction-band bottom. It takes more than one electron at once (negative U), and there the charge +1 lies 0.17 eV higher. (0/−1) lies 2.85 eV above the valence-band top and 0.33 eV below the conduction-band bottom. (−1/−2) lies 3.10 eV above the valence-band top and 0.08 eV below the conduction-band bottom.", "Counting from the valence-band top, the study from r²SCAN's energies, in HSE06's gap of 2.8 eV, has (+2/0) at 1.20 eV; (0/−1) at 2.48 eV. That puts (+2/0) 1.58 eV and (0/−1) 0.29 eV below HSE06's conduction-band bottom.", "At a charge of +2, it has 3 N at 1.36 to 1.40 Å, where In had 4 N at 2.15 to 2.18 Å (of which 1 N is now 3.05 Å away), and lies 0.8 Å off the site, and 2 N atoms have moved 0.6 to 0.8 Å towards the defect's site. At a charge of 0, it has 2 N at 1.35 Å, where In had 4 N at 2.15 to 2.18 Å (of which 2 N are now 3.02 to 3.22 Å away), and lies 1.0 Å off the site. At a charge of −1, with one unpaired electron and 72% of the atoms' spin on one N, it has 2 N at 1.46 Å, where In had 4 N at 2.15 to 2.18 Å (of which 2 N are now 2.96 to 3.26 Å away), and lies 1.0 Å off the site. At a charge of −2, with two unpaired electrons and 76% of the atoms' spin on one N, it has 1 N at 1.35 Å, where In had 4 N at 2.15 to 2.18 Å (of which 3 N are now 2.76 to 3.18 Å away), and lies 1.1 Å off the site.", "At a charge of 0, DD-RSH-CAM leaves a force of 1.4 eV/Å, net of any in the perfect cell, on an atom, so that state might gain up to some tenths of an eV by relaxing.", "That near the conduction-band bottom, and at so high a charge, (−1/−2) may not lie in the gap at all, given the error of the correction for the cell's size."]}, "run_times": {"this_property": ["Our DFT code, r²SCAN DFPT permittivity and Born charges with their ground state (16 atoms, 72 k-points, further k-points of its own for the field's response): 30 s on 16 vCPUs (AMD EPYC).", "Our DFT code, RPA@r²SCAN dielectric matrix at one q-point with its ground state (16 atoms, 2 k-points, 849 empty bands, 150 eV screening cutoff): 7 s on 16 vCPUs (AMD EPYC).", "Our DFT code, DD-RSH-CAM single point (16 atoms, 54 k-points): 83 s on 16 vCPUs (Intel Xeon).", "Our DFT code, DD-RSH-CAM's screened stand-in single point with band energies (16 atoms, 54 k-points, bands at 2 k-points): 67 s on 16 vCPUs (AMD EPYC).", "Our DFT code, r²SCAN single point (16 atoms, 48 k-points): 12 s on 4 vCPUs (Intel Xeon 6975P-C).", "Our DFT code, HSE06 single point with band energies (16 atoms, 54 k-points, bands at 2 k-points): 54 s on 16 vCPUs (AMD EPYC).", "Our DFT code, r²SCAN single point with band energies (16 atoms, 108 k-points, bands at 4 k-points): 10 s on 4 vCPUs (AMD EPYC 9R45).", "Our DFT code, r²SCAN DFPT Γ-point phonons, permittivity and Born charges with their ground state (16 atoms, 72 k-points, further k-points of its own for the field's response): 5 s on one H100 GPU.", "pydefect, finite-size charge corrections, 31 runs: 2 to 3 s each on 4 vCPUs, summing to 72 s.", "Its runs, timed or not, include those on the perfect crystal, and the semilocal search for the defect's structures."]}}